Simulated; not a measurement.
{"formula": "Ca3Bi4", "space_group": "Cmcm", "property": "optical response and colour of a metal", "method": {"name": "r²SCAN+rVV10", "program": "dft", "known_error": "In our tests on 21 metals, its reflectance near 633 nm missed the measured one by 4 percentage points in the median, but by 19 to 28 in copper, TiN and AuAl₂, and in an earlier test by 38 in VN."}, "notes": ["The spectrum is that of independent particles, without local fields or spin–orbit coupling. The free electrons' damping isn't calculated, but taken as 0.1 eV. The transitions between bands are smeared by 0.1 eV, and their lifetimes, which would smooth peaks and dips, are left out.", "A reflectance is a flat surface's at normal incidence, and the colour is that of its mirror reflection in daylight. They and ε are means over polarisations. The film is free-standing and has that mean ε, and the sunlight is AM1.5G. The sphere is far smaller than the wavelength, and a value for a range is a mean over photon energy.", "The lowest plasmon is taken as the first energy at which ε₁ rises through zero with an ε₂ under 2, or under 5 if that zero is sharp. The strongest peak of energy loss can lie far higher. Over 8 eV ε₁ often grazes zero, so the plasmon can be many eV wide, and another zero could have counted. Its energy hasn't been tested against measurement."], "structure": {"cell": {"a": 4.451, "b": 12.138, "c": 16.527}, "sites": [["Ca", "4c", 0, 0.0854, 0.25], ["Ca", "8f", 0, 0.3445, 0.0965], ["Bi", "4a", 0, 0, 0], ["Bi", "4c", 0, 0.8188, 0.25], ["Bi", "8f", 0, 0.3621, 0.6087]], "relaxed_in": "r²SCAN+rVV10", "starting_structure": "a calculated one from the Alexandria database"}, "values": {"unscreened_plasma_energy_of_free_electrons_eV": 2.03, "least_unscreened_plasma_energy_over_polarisations_eV": 1.45, "polarisation_of_plasmon_and_onset": "along a", "lowest_plasmon_eV": 13.02, "interband_onset_eV": null, "reflectance_percent": {"450 nm": 50, "550 nm": 53, "633 nm": 49, "650 nm": 49}, "permittivity_at_633_nm": {"ε1": 5.1, "ε2": 18}, "interband_ε2": {"0.5 eV": 32, "0.75 eV": 16, "1 eV": 18, "1.25 eV": 25, "1.5 eV": 24, "2 eV": 19, "3 eV": 12, "5 eV": 6.9}, "colour_CIELAB": {"L*": 77, "a*": -2, "b*": 2, "C*": 3}, "sunlight_absorbed_by_an_opaque_piece_percent": 49, "daylight_through_a_10_nm_film_percent": 26, "width_of_hyperbolic_range_eV": 0.28, "absorption_of_a_small_sphere_in_water_um2_per_um3": {"400 to 700 nm": 15, "700 to 1350 nm": 5.7}, "mean_interband_ε2_from_800_to_2500_nm": 21}, "ground_state": {"method": "r²SCAN+rVV10", "program": "dft", "energy_above_hull_meV_per_atom": 48, "magnetic_order": "none"}, "notes_on_the_results": {"notes": ["The free electrons' plasma energy is 2.03 eV (2.4 along a, 1.4 along b and 2.1 along c). The plasmon is given for light polarised along a, where the crystal conducts best. That polarisation's ε₁ first rises through zero at 1.09 eV, but with an ε₂ of 7.3 that is too damped to count as a plasmon. The lowest zero that is sharp, or has little loss, is the plasmon at 13.02 eV.", "Up to 8 eV, the mean ε₂ of the transitions between bands has a local peak of 26 at 1.4 eV. For light polarised along a, the ε₂ of the transitions between bands is already over 1 at 0.3 eV, the lowest energy that is looked at, so no onset is given. A clear window, in which it stays under 1 just above the plasmon, is looked for only where the plasmon lies under 5 eV.", "At 633 nm, by axis, ε is 12 + 9.6i along a, 7.4 + 22i along b and −4.3 + 23i along c. Depending on the polarisation, it reflects 38% along a, 51% along b and 60% along c, a contrast of 22 points.", "The absorption of a small sphere of it in water has no strong, clear peak between 0.5 and 5 eV, but rises to 75 μm² per μm³ by 5 eV. The sphere's plasmon needs ε₁ near −3.5 and a small ε₂.", "From 0.55 eV to 0.83 eV the crystal is hyperbolic: ε₁ is negative for one polarisation and positive for another, and in both larger in size than ε₂. The loss matters least at 0.68 eV, where ε is −24 + 15i along a, 21 + 13i along b and 1.9 + 31i along c. Its lower end is set by the positive ε₁, and just beyond it ε is 16 + 17i along b. Its upper end is set by the negative ε₁, and just beyond it ε is −9.6 + 9.6i along a."]}, "run_times": {"this_property": ["r²SCAN+rVV10 single point with independent-particle optics (14 atoms, 180 k-points, 150 empty bands, k·p interpolation between the k-points): 47 min on 4 vCPUs (AMD EPYC 9R45)."]}}